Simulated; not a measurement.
{"formula": "Y3FeAlS7", "space_group": "P6_3", "property": "infrared spectrum", "method": {"name": "r²SCAN, from the harmonic vibrations at Γ and the Born charges, with those charges from Berry phases, and with the electronic permittivity in HSE06", "program": "dft", "known_error": "In our tests of r²SCAN on 200 measured infrared and Raman lines of 41 crystals, half of the frequencies were within 1.6% and nine in ten within 7%, soft ones worst, but no intensity was compared with a measurement; none of those tests was on a magnet."}, "notes": ["In our tests HSE06's electronic permittivity was 5% below the measured one in MnO, and 7 to 25% below PBEsol+U's in four oxides.", "By symmetry, the optical modes are 12E2, seen in Raman spectra alone; 11A + 11E1, seen in both Raman and infrared spectra; and 12B, seen in neither.", "Only a few kinds of bond are examined in naming a mode's motion, so it may also stretch others.", "The magnetic order has less symmetry than the atoms, and the modes are averaged over its domains, so any splitting that it causes is left out.", "The lines are at their harmonic, transverse frequencies. Stability away from Γ wasn't calculated. Intensities are areas, averaged over directions and for a mole of the formula as it's written. A relative one has the largest as 100, and is null where symmetry forbids the line. Brackets give the direction of the field that is absorbed. Only the main shares of the kinetic energy are given.", "The remaining notes are on the crystal's structure and ground state.", "r²SCAN can choose the wrong magnetic order, or give one to a crystal that really has none."], "caution": "The crystal's structure or ground state is in some doubt; see the notes after the results.", "structure": {"cell": {"a": 9.622, "c": 6.144}, "sites": [["Y", "6c", 0.153, 0.3779, 0], ["Fe", "2a", 0, 0, 0.3289], ["Al", "2b", "1/3", "2/3", 0.4247], ["S", "2b", "1/3", "2/3", 0.7878], ["S", "6c", 0.0917, 0.5709, 0.2698], ["S", "6c", 0.1021, 0.2375, 0.5885]], "relaxed_in": "r²SCAN", "starting_structure": "a calculated one from the Materials Project"}, "values": {"infrared_active_lines": 22, "strongest_line_cm-1": 205, "its_intensity_km_per_mol": 1553, "total_intensity_km_per_mol": 6387, "highest_polar_longitudinal_frequency_cm-1": 501, "lines": [{"frequency_cm-1": 63, "symmetry": "A (∥ c)", "relative_intensity": 0, "raman_active": true, "kinetic_energy": "Y 81%, S 18%"}, {"frequency_cm-1": 88, "symmetry": "E2", "relative_intensity": null, "raman_active": true, "kinetic_energy": "Y 77%, S 21%"}, {"frequency_cm-1": 91, "symmetry": "B", "relative_intensity": null, "raman_active": false, "kinetic_energy": "Y 89%"}, {"frequency_cm-1": 100, "symmetry": "E1 (⊥ c)", "relative_intensity": 0, "raman_active": true, "kinetic_energy": "Y 83%"}, {"frequency_cm-1": 101, "symmetry": "A (∥ c)", "relative_intensity": 0, "raman_active": true, "kinetic_energy": "Fe 62%, S 23%"}, {"frequency_cm-1": 105, "symmetry": "E1 (⊥ c)", "relative_intensity": 3, "raman_active": true, "kinetic_energy": "Y 49%, Fe 39%"}, {"frequency_cm-1": 107, "symmetry": "E2", "relative_intensity": null, "raman_active": true, "kinetic_energy": "Y 54%, Fe 27%, S 16%"}, {"frequency_cm-1": 111, "symmetry": "B", "relative_intensity": null, "raman_active": false, "kinetic_energy": "Y 64%, S 22%"}, {"frequency_cm-1": 114, "symmetry": "E2", "relative_intensity": null, "raman_active": true, "kinetic_energy": "Y 60%, Fe 23%, S 17%"}, {"frequency_cm-1": 120, "symmetry": "E2", "relative_intensity": null, "raman_active": true, "kinetic_energy": "Y 42%, Fe 38%, S 16%"}, {"frequency_cm-1": 130, "symmetry": "E1 (⊥ c)", "relative_intensity": 1, "raman_active": true, "kinetic_energy": "S 43%, Y 34%"}, {"frequency_cm-1": 156, "symmetry": "E1 (⊥ c)", "relative_intensity": 37, "raman_active": true, "kinetic_energy": "S 50%, Y 33%, Al 15%"}, {"frequency_cm-1": 156, "symmetry": "E2", "relative_intensity": null, "raman_active": true, "kinetic_energy": "S 50%, Al 29%, Y 20%"}, {"frequency_cm-1": 159, "symmetry": "B", "relative_intensity": null, "raman_active": false, "kinetic_energy": "Y 46%, Fe 40%"}, {"frequency_cm-1": 168, "symmetry": "A (∥ c)", "relative_intensity": 2, "raman_active": true, "kinetic_energy": "S 73%, Fe 15%"}, {"frequency_cm-1": 171, "symmetry": "B", "relative_intensity": null, "raman_active": false, "kinetic_energy": "S 46%, Fe 30%, Y 24%"}, {"frequency_cm-1": 183, "symmetry": "B", "relative_intensity": null, "raman_active": false, "kinetic_energy": "S 64%, Y 29%"}, {"frequency_cm-1": 184, "symmetry": "A (∥ c)", "relative_intensity": 61, "raman_active": true, "kinetic_energy": "S 48%, Y 44%"}, {"frequency_cm-1": 193, "symmetry": "E2", "relative_intensity": null, "raman_active": true, "kinetic_energy": "S 89%"}, {"frequency_cm-1": 194, "symmetry": "E1 (⊥ c)", "relative_intensity": 21, "raman_active": true, "kinetic_energy": "S 67%, Y 25%"}, {"frequency_cm-1": 199, "symmetry": "A (∥ c)", "relative_intensity": 4, "raman_active": true, "kinetic_energy": "S 69%, Y 22%"}, {"frequency_cm-1": 205, "symmetry": "E1 (⊥ c)", "relative_intensity": 100, "raman_active": true, "kinetic_energy": "S 70%, Fe 19%"}, {"frequency_cm-1": 210, "symmetry": "A (∥ c)", "relative_intensity": 23, "raman_active": true, "kinetic_energy": "S 50%, Y 44%"}, {"frequency_cm-1": 213, "symmetry": "E2", "relative_intensity": null, "raman_active": true, "kinetic_energy": "S 79%, Y 18%"}, {"frequency_cm-1": 226, "symmetry": "B", "relative_intensity": null, "raman_active": false, "kinetic_energy": "S 50%, Y 34%"}, {"frequency_cm-1": 229, "symmetry": "E1 (⊥ c)", "relative_intensity": 5, "raman_active": true, "kinetic_energy": "S 90%"}, {"frequency_cm-1": 233, "symmetry": "A (∥ c)", "relative_intensity": 3, "raman_active": true, "kinetic_energy": "S 69%, Y 31%"}, {"frequency_cm-1": 234, "symmetry": "E2", "relative_intensity": null, "raman_active": true, "kinetic_energy": "S 94%"}, {"frequency_cm-1": 243, "symmetry": "B", "relative_intensity": null, "raman_active": false, "kinetic_energy": "S 94%"}, {"frequency_cm-1": 245, "symmetry": "E1 (⊥ c)", "relative_intensity": 0, "raman_active": true, "kinetic_energy": "S 95%"}, {"frequency_cm-1": 249, "symmetry": "E2", "relative_intensity": null, "raman_active": true, "kinetic_energy": "S 87%"}, {"frequency_cm-1": 265, "symmetry": "E2", "relative_intensity": null, "raman_active": true, "kinetic_energy": "S 91%"}, {"frequency_cm-1": 266, "symmetry": "B", "relative_intensity": null, "raman_active": false, "kinetic_energy": "S 84%"}, {"frequency_cm-1": 270, "symmetry": "E1 (⊥ c)", "relative_intensity": 51, "raman_active": true, "kinetic_energy": "S 88%"}, {"frequency_cm-1": 272, "symmetry": "A (∥ c)", "relative_intensity": 6, "raman_active": true, "kinetic_energy": "S 80%, Al 18%"}, {"frequency_cm-1": 282, "symmetry": "B", "relative_intensity": null, "raman_active": false, "kinetic_energy": "S 89%"}, {"frequency_cm-1": 284, "symmetry": "E2", "relative_intensity": null, "raman_active": true, "kinetic_energy": "S 96%"}, {"frequency_cm-1": 297, "symmetry": "E1 (⊥ c)", "relative_intensity": 2, "raman_active": true, "kinetic_energy": "S 91%"}, {"frequency_cm-1": 298, "symmetry": "A (∥ c)", "relative_intensity": 10, "raman_active": true, "kinetic_energy": "S 92%"}, {"frequency_cm-1": 303, "symmetry": "B", "relative_intensity": null, "raman_active": false, "kinetic_energy": "S 93%"}, {"frequency_cm-1": 364, "symmetry": "A (∥ c)", "relative_intensity": 2, "raman_active": true, "kinetic_energy": "S 99%"}, {"frequency_cm-1": 368, "symmetry": "B", "relative_intensity": null, "raman_active": false, "kinetic_energy": "S 98%"}, {"frequency_cm-1": 442, "symmetry": "E1 (⊥ c)", "relative_intensity": 47, "raman_active": true, "kinetic_energy": "Al 56%, S 44%", "motion": "stretches Al–S"}, {"frequency_cm-1": 457, "symmetry": "E2", "relative_intensity": null, "raman_active": true, "kinetic_energy": "Al 56%, S 43%", "motion": "stretches Al–S"}, {"frequency_cm-1": 480, "symmetry": "A (∥ c)", "relative_intensity": 32, "raman_active": true, "kinetic_energy": "Al 60%, S 40%", "motion": "stretches Al–S"}, {"frequency_cm-1": 484, "symmetry": "B", "relative_intensity": null, "raman_active": false, "kinetic_energy": "Al 62%, S 38%", "motion": "stretches Al–S"}]}, "ground_state": {"method": "r²SCAN", "program": "dft", "energy_above_hull_meV_per_atom": 18, "magnetic_order": "antiferromagnetic", "kind_of_order_is_decided_in_this_method": false}, "notes_on_the_results": {"notes": ["The Born charges, as means over directions and each element's atoms, are 4.05 for Y, 1.93 for Fe, 2.63 for Al and −2.39 for S. A line's dipole needn't follow from the mean Born charges, since their principal values run from 3.26 to 5.14 for Y, from 1.48 to 2.82 for Fe and from −2.91 to −1.89 for S.", "The remaining notes are on the crystal's structure and ground state.", "The magnetic order is undecided, since the states that were compared may fill their orbitals differently.", "A distortion to a lower symmetry strains the crystal by up to 0.5% and shifts atoms by up to 0.04 Å, which is averaged out in the structure that is given.", "Without a U, the gap in r²SCAN of a compound with moments on an open d shell can be several times too narrow."]}, "run_times": {"this_property": ["r²SCAN finite-difference Γ-point phonons with their ground state (24 atoms, 48 k-points, spin-polarised): 2.0 h on 16 vCPUs (Intel Xeon).", "r²SCAN single point with Berry-phase polarisation, 73 runs (24 atoms, 96 k-points, spin-polarised): 69 s to 3.8 min each on 16 vCPUs (Intel Xeon), summing to 2.4 h.", "HSE06 single point (24 atoms, 24 k-points, spin-polarised): 5.3 min on 16 vCPUs (Intel Xeon).", "HSE06 DFPT permittivity and Born charges with their ground state (24 atoms, 24 k-points, further k-points of its own for the field's response, spin-polarised): 27 min on 32 vCPUs (Intel Xeon).", "Together these used 86 vCPU-hours."]}}